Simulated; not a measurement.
{"formula": "UCrGa2", "space_group": "P2_1/m", "property": "magnetic ground state among collinear orders", "method": {"name": "r²SCAN", "program": "dft", "known_error": "On compounds of Ce, Yb and the actinides in our tests, it told rightly whether a magnet has a net moment or is an antiferromagnet in 29 of 41, and gave moments to 30 of 43 that have no magnetic order. Its competing phases and elements may have used any of our builds. Put on one zero, their energies agreed within 0.13 meV per atom in nine of ten, but about one magnetic run in fifty ended in another state."}, "notes": ["The moments are spins alone, and a site's is that within a sphere whose radius is about 0.4 of its atom's shortest bond.", "The values with spin–orbit coupling rest on a further run, with no atom moved and the spins started along c. All the others leave it out. A small change in an actinide's spin doesn't show that the coupling matters little.", "r²SCAN puts the magnetic metals Cr, Fe and Co too low in energy beside many of their compounds, so one that has been made can seem unstable, most of all where that element is among its competing phases.", "A partly filled 5f shell has several states in r²SCAN, and a calculation can end in one that is up to 0.1 eV per atom above the lowest, with another gap and another ranking of the magnetic orders. In our tests, r²SCAN's volumes for metals with moments on uranium ran from 4% too small to 7% too large.", "The moments on uranium are the spins alone, without the orbital moment, which opposes the spin and is usually as large or larger. The real moments on uranium, and their order, may be quite different, and in many such metals they vanish.", "Plain r²SCAN's moments in the antiferromagnetic metals that we tested were about right where the measured ones are large, but 1 to 2 μB too high where those are about 2 μB or less. Plain r²SCAN also gives moments, small or large, to many metals that have no magnetic order.", "DFT can miss strong correlation in the 5f bands of uranium, so the real states at the Fermi level may be quite different."], "caution": "Some of these results are doubtful; see the notes after them.", "values": {"magnetic_order": "antiferromagnetic", "kind_of_order_is_decided_in_this_method": true, "net_moment_μB_per_formula_unit": 0.0, "site_moments_μB": {"U": [0.99, -0.99], "Cr": [0.49, -0.49]}, "with_spin_orbit": {"sizes_of_spin_moments_μB": {"U": 0.86, "Cr": 0.44}}, "without_it_on_the_same_k_points": {"sizes_of_spin_moments_μB": {"U": 0.99, "Cr": 0.5}}, "list_of_orders": [{"order": "the ground state's order (spins opposed in all of the Cr–U pairs at 2.07 Å, none at 2.95 Å, all at 3.40 Å and none at 3.88 Å)", "energy_meV_per_magnetic_atom": -12.4}, {"order": "spins opposed in all of the Cr–U pairs at 2.07 Å, none at 2.95 Å, all at 3.40 Å and all at 3.88 Å", "energy_meV_per_magnetic_atom": -3.7}, {"order": "Cr opposed to U (spins opposed in all of the Cr–U pairs at 2.07 Å, all at 2.95 Å, all at 3.40 Å and all at 3.88 Å) (0.7 μB on Cr)", "energy_meV_per_magnetic_atom": 0}, {"order": "spins opposed in all of the Cr–U pairs at 2.07 Å, all at 2.95 Å, all at 3.40 Å and none at 3.88 Å", "energy_meV_per_magnetic_atom": 5.4}]}, "structure": {"cell": {"a": 4.603, "b": 6.525, "c": 4.837, "beta": 110.56}, "sites": [["U", "2e", 0.0332, 0.25, 0.1164], ["Cr", "2e", 0.881, 0.25, 0.6617], ["Ga", "4f", 0.3929, 0.0492, 0.7172]], "relaxed_in": "r²SCAN", "starting_structure": "a calculated one from the Alexandria database"}, "ground_state": {"method": "r²SCAN", "program": "dft", "energy_above_hull_meV_per_atom": 96}, "notes_on_the_results": {"notes": ["By their coarse meshes of k-points, the list's energies can be several meV off.", "Spins are parallel out to 4.60 Å, and opposed in all of the U–U pairs at 4.84 Å and in all at 5.03 Å. The spins form (001) layers 1.1 to 3.5 Å apart, two up and two down.", "This is the lowest state found from 30 collinear starts. The list's distances and energies, per U, are from rougher runs with fewer k-points, on the structure relaxed from parallel spins. With the two compared states relaxed and with the full k-points, this state lies 14.2 meV per U below the state that parallel spins led to. Some spins of a parallel start turned over by themselves, so there is no relaxed parallel state to compare with. The list leaves out further states, from +7.4 up.", "Spin–orbit coupling takes the ground state's density of states at the Fermi level from 0.34 to 0.50 per eV per atom. So large a change may come from a sharp peak, and is then unreliable."]}}